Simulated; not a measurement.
{"formula": "YOF", "space_group": "P2_1/c", "property": "phonon spectrum", "method": {"name": "harmonic phonons by finite displacements in r²SCAN", "program": "The DFT code for the forces and phonopy 4.13 for the interpolation, with our own scripts for the force constants and sums", "known_error": "In our tests of r²SCAN on insulators without moments, the highest optical frequency at Γ, without any longitudinal shift, was typically 1.3% from the measured one (91 crystals) and the entropy at 298 K 1.2% (62), with nine in ten within about 6 and 4%, but one soft polar mode was 30% too low."}, "notes": ["The force constants are from frozen waves at 8 distinct wavevectors, on a superlattice that is at least 11 Å across.", "The LO–TO splitting is from Born charges and ε∞ found by perturbation theory with r²SCAN.", "The optical frequencies at Γ are without the shift of the longitudinal modes.", "The sums over the modes are given whether or not the crystal survives to each temperature, and leave out anharmonicity and thermal expansion.", "An instability between the calculated wavevectors could be missed, as could a weak one to a uniform strain.", "The Debye temperature is that of a Debye spectrum with the same mean frequency, and can lie far from the usual one, which rests on the sound waves.", "The dispersion's lines are in the reciprocal axes of the conventional cell, and run from Γ up to the wave that doubles the primitive cell. A point with * is interpolated, which is least sure for the lowest branches, and can make a real mode imaginary. At ζ = 0 the longitudinal modes have their shift for that direction.", "Wavevectors q are in the reciprocal axes of the conventional cell.", "The remaining notes are on the crystal's structure and ground state.", "The gap in r²SCAN is typically 20 to 30% too narrow, by our tests."], "structure": {"cell": {"a": 5.607, "b": 5.502, "c": 5.596, "beta": 99.7}, "sites": [["Y", "4e", 0.1953, 0.0245, 0.2863], ["O", "4e", 0.036, 0.7478, 0.51], ["F", "4e", 0.4468, 0.1868, 0.6422]], "relaxed_in": "r²SCAN", "starting_structure": "a calculated one from the Alexandria database"}, "values": {"has_imaginary_modes": false, "highest_frequency_cm-1": 636, "optical_frequencies_at_gamma_cm-1": [62, 136, 144, 162, 172, 177, 182, 191, 197, 201, 225, 243, 273, 278, 293, 298, 303, 307, 313, 315, 332, 334, 348, 355, 386, 391, 399, 409, 510, 515, 525, 607, 611], "highest_longitudinal_frequency_at_gamma_cm-1": 636, "frequencies_at_zone_boundary_cm-1": {"q = (1/2, 0, 0)": [58, 72, 82, 109, 119, 161, 177, 177, 178, 189, 198, 201, 212, 214, 246, 255, 263, 276, 277, 288, 311, 315, 332, 347, 353, 364, 366, 387, 390, 394, 487, 510, 526, 572, 607, 609], "q = (0, 1/2, 0)": [87, 87, 99, 99, 133, 133, 162, 162, 189, 189, 207, 207, 231, 231, 242, 242, 252, 252, 293, 293, 314, 314, 340, 340, 351, 351, 403, 403, 437, 437, 460, 460, 556, 556, 622, 622], "q = (0, 0, 1/2)": [92, 92, 96, 96, 133, 133, 163, 163, 186, 186, 195, 195, 248, 248, 253, 253, 262, 262, 281, 281, 319, 319, 337, 337, 340, 340, 406, 406, 440, 440, 448, 448, 577, 577, 607, 607], "q = (1/2, 1/2, 0)": [103, 103, 110, 110, 130, 130, 150, 150, 175, 175, 210, 210, 232, 232, 246, 246, 262, 262, 275, 275, 324, 324, 348, 348, 370, 370, 397, 397, 441, 441, 462, 462, 545, 545, 605, 605], "q = (1/2, 0, 1/2)": [106, 106, 124, 124, 149, 149, 156, 156, 166, 166, 209, 209, 236, 236, 246, 246, 258, 258, 277, 277, 317, 317, 343, 343, 372, 372, 389, 389, 439, 439, 456, 456, 581, 581, 585, 585], "q = (0, 1/2, 1/2)": [109, 109, 132, 132, 140, 140, 150, 150, 178, 178, 181, 181, 231, 231, 245, 245, 269, 269, 285, 285, 327, 327, 336, 336, 416, 416, 421, 421, 445, 445, 454, 454, 558, 558, 569, 569], "q = (1/2, 1/2, 1/2)": [111, 111, 130, 130, 136, 136, 141, 141, 156, 156, 159, 159, 241, 241, 262, 262, 284, 284, 284, 284, 341, 341, 366, 366, 405, 405, 419, 419, 445, 445, 451, 451, 552, 552, 554, 554]}, "dispersion_cm-1": {"(ζ, 0, 0)": {"ζ = 0": [0, 0, 0, 62, 138, 144, 162, 172, 177, 182, 191, 197, 201, 232, 243, 273, 278, 293, 303, 306, 307, 313, 317, 332, 334, 355, 386, 391, 399, 409, 472, 511, 525, 575, 607, 611], "ζ = 1/4*": [38, 51, 66, 99, 124, 135, 168, 175, 180, 182, 186, 201, 211, 234, 247, 269, 269, 276, 295, 295, 309, 316, 323, 332, 345, 359, 386, 388, 390, 402, 480, 510, 525, 574, 604, 613], "ζ = 1/2": [58, 72, 82, 109, 119, 161, 177, 177, 178, 189, 198, 201, 212, 214, 246, 255, 263, 276, 277, 288, 311, 315, 332, 347, 353, 364, 366, 387, 390, 394, 487, 510, 526, 572, 607, 609]}, "(0, ζ, 0)": {"ζ = 0": [0, 0, 0, 62, 136, 154, 162, 175, 177, 182, 191, 198, 201, 225, 243, 273, 283, 293, 298, 303, 307, 313, 315, 332, 334, 348, 386, 388, 399, 409, 511, 515, 525, 576, 611, 636], "ζ = 1/4*": [50, 54, 70, 106, 132, 141, 155, 179, 182, 183, 196, 196, 204, 226, 241, 266, 278, 279, 286, 302, 306, 324, 326, 339, 341, 353, 391, 393, 410, 411, 485, 507, 534, 572, 614, 631], "ζ = 1/2": [87, 87, 99, 99, 133, 133, 162, 162, 189, 189, 207, 207, 231, 231, 242, 242, 252, 252, 293, 293, 314, 314, 340, 340, 351, 351, 403, 403, 437, 437, 460, 460, 556, 556, 622, 622]}, "(0, 0, ζ)": {"ζ = 0": [0, 0, 0, 62, 144, 144, 162, 172, 177, 182, 191, 197, 201, 240, 243, 273, 278, 293, 298, 303, 307, 313, 327, 332, 334, 348, 355, 391, 399, 409, 511, 514, 525, 607, 607, 611], "ζ = 1/4*": [45, 52, 85, 100, 134, 145, 155, 160, 178, 185, 186, 210, 218, 240, 250, 257, 275, 280, 286, 301, 315, 318, 330, 331, 344, 350, 368, 403, 405, 412, 488, 492, 548, 600, 607, 608], "ζ = 1/2": [92, 92, 96, 96, 133, 133, 163, 163, 186, 186, 195, 195, 248, 248, 253, 253, 262, 262, 281, 281, 319, 319, 337, 337, 340, 340, 406, 406, 440, 440, 448, 448, 577, 577, 607, 607]}}, "density_of_states": {"bin_width_cm-1": 40, "percent_of_modes": [0, 2, 7, 12, 11, 7, 12, 7, 10, 7, 8, 3, 3, 4, 4, 3]}, "mean_frequency_cm-1": 299, "mean_frequency_by_element_cm-1": {"Y": 206, "O": 434, "F": 257}, "debye_temperature_of_the_mean_frequency_K": 573, "widest_gap_cm-1": 0, "zero_point_energy_meV_per_atom": 55.6, "vibrational_free_energy_meV_per_atom": {"50 K": 55, "100 K": 54, "200 K": 44, "298 K": 26, "600 K": -69, "1000 K": -251}, "vibrational_entropy_J_per_K_mol_atoms": {"50 K": 1.1, "100 K": 5.0, "200 K": 14.0, "298 K": 21.6, "600 K": 37.3, "1000 K": 49.6}, "isochoric_heat_capacity_J_per_K_mol_atoms": {"50 K": 2.9, "100 K": 8.9, "200 K": 17.1, "298 K": 20.6, "600 K": 23.7, "1000 K": 24.5}, "isochoric_specific_heat_at_298_K_J_per_g_K": 0.499, "mean_on_site_force_constant_N_per_m": {"Y": 266, "O": 192, "F": 87}, "rms_displacement_along_one_axis_at_298_K_Å": {"Y": 0.063, "O": 0.074, "F": 0.113}, "rms_displacement_along_one_axis_at_0_K_Å": {"Y": 0.034, "O": 0.053, "F": 0.066}, "rms_displacement_by_axis_at_298_K_Å": {"Y": {"a": 0.063, "b": 0.062, "c": 0.064}, "O": {"a": 0.082, "b": 0.069, "c": 0.071}, "F": {"a": 0.097, "b": 0.123, "c": 0.121}}}, "ground_state": {"method": "r²SCAN", "program": "dft", "energy_above_hull_meV_per_atom": 6, "magnetic_order": "none"}, "notes_on_the_results": {"notes": ["The zone's boundary is listed only where a wave doubles the cell. The softest mode there has 64% of its kinetic energy on Y, 25% on F and 12% on O, and moves the atoms mostly along c. F moves furthest.", "The spectrum has no gap wider than 6 cm⁻¹.", "The remaining notes are on the crystal's structure and ground state.", "The crystal lies 6 meV per atom above another structure of this formula, a measured one (COD 2106385) in space group R-3m."]}, "run_times": {"this_property": ["r²SCAN single point, 82 runs: from 7 s (12 atoms, 4×4×4 k-mesh) to 25 s (24 atoms, 32 k-points) on 4 vCPUs (AMD EPYC), summing to 25 min.", "r²SCAN DFPT permittivity and Born charges with their ground state (12 atoms, 60 k-points, further k-points of its own for the field's response): 5 s on 16 vCPUs (AMD EPYC).", "phonopy, phonon spectrum and thermal properties from given force constants (12 atoms): 4 s on 4 vCPUs (AMD EPYC).", "phonopy, phonon density of states from given force constants (12 atoms): 2 s on 4 vCPUs (AMD EPYC).", "phonopy, phonon dispersion from given force constants (12 atoms): 1 s on 4 vCPUs (AMD EPYC).", "Together these used 1.7 vCPU-hours."]}}